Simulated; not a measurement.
{"formula": "TiV2O7", "space_group": "Pa-3", "property": "surface energy and band edges", "of": {"face": "(2 1 0)", "termination": "0.5 O (out of TiO3), with O at 1.16 Å, half a plane of O at 1.29 Å, V0.5O0.5 (out of V2O) at 1.49 Å, half a plane of TiO at 1.97 Å, O at 2.22 Å, V1.5O0.5 (out of V2O) at 2.49 Å, half a plane of O at 2.65 Å, O at 2.89 Å, TiO2.5 (out of TiO3) at 3.88 Å and O at 4.89 Å beneath it as cut"}, "method": {"name": "r²SCAN on a slab", "program": "dft"}, "notes": ["The cut isn't flat, but goes round some atoms.", "The cut breaks 7.3 Ti–O (1.94 Å) bonds per nm², for the two new faces together.", "The slab is bare and stoichiometric. A learned potential (PET-OMat) chose its cut and starting positions, from which r²SCAN relaxed it, with its middle held.", "The remaining notes are on the crystal's structure and ground state.", "In our tests on thirteen oxides of pentavalent V, the gap in r²SCAN was from 13% narrower than the measured one to 30% wider, and more often wider."], "caution": "Some of these results are doubtful; see the notes after them.", "structure": {"cell": {"a": 8.566}, "sites": [["Ti", "4a", 0, 0, 0], ["V", "8c", 0.3812, 0.3812, 0.3812], ["O", "4b", 0.5, 0.5, 0.5], ["O", "24d", 0.0643, 0.6933, 0.4013]], "relaxed_in": "r²SCAN", "starting_structure": "a calculated one from the Materials Project", "slab": {"atoms": 200, "thickness_A": 19.2, "surface_cell": {"a": 8.57, "b": 19.15, "gamma": 90.0}}}, "values": {"surface_energy_J_per_m2": null, "ionisation_energy_eV": null, "electron_affinity_eV": null}, "ground_state": {"method": "r²SCAN", "program": "dft", "energy_above_hull_meV_per_atom": 0, "magnetic_order": "none"}, "notes_on_the_results": {"notes": ["More than 3.5 Å below the face, neighbouring atoms move 1.3 Å against each other as the slab relaxes, so it may no longer be a piece of this crystal. So its figures are unreliable, and none is given as a value."], "on_the_method": {"known_error": "None applies, since it gives no value."}}, "run_times": {"this_property": ["The learned potential PET-OMat, first guess at the structure, which DFT may not use (40 atoms): 9 s on 4 vCPUs (AMD EPYC).", "The learned potential PET-OMat, screening and relaxations of candidate slabs, 4 runs: from 3.5 min (at most 128 atoms, 1 face) to 12 min (at most 200 atoms, 2 faces) on 16 vCPUs, summing to 30 min.", "r²SCAN relaxation in a fixed cell (80 atoms, 4 k-points, cell with vacuum, 9 steps): 2.4 min on 4 vCPUs (Intel Xeon 6975P-C).", "r²SCAN single point, 2 runs: 10 s (40 atoms, 3×3×3 k-mesh) and 90 s (80 atoms, 9 k-points, cell with vacuum) on 4 vCPUs (Intel Xeon 6975P-C).", "r²SCAN relaxation in a fixed cell, 5 runs (cell with vacuum): from 1.7 min (120 atoms, 4 k-points, 9 steps) to 15 min (200 atoms, 6 k-points, 16 steps) on 16 vCPUs (Intel Xeon), summing to 25 min.", "r²SCAN single point, 7 runs: from 20 s (80 atoms, 4 k-points, cell with vacuum) to 4.4 min (200 atoms, 8 k-points, cell with vacuum) on 16 vCPUs (Intel Xeon), summing to 11 min.", "r²SCAN single point (40 atoms, 24 k-points): 28 s on 4 vCPUs (Intel Xeon).", "r²SCAN single point with band energies, 3 runs (cell with vacuum): from 3.1 min (120 atoms, 9 k-points, bands at 16 k-points) to 10 min (200 atoms, 8 k-points, bands at 10 k-points) on 16 vCPUs (Intel Xeon), summing to 16 min.", "r²SCAN single point with band energies (40 atoms, 3×3×3 k-mesh, bands at 1 k-point): 16 s on 4 vCPUs (Intel Xeon).", "HSE06 single point with band energies (40 atoms, 3×3×3 k-mesh, bands at 1 k-point): 29 s on 32 vCPUs (AMD EPYC).", "HSE06 single point (80 atoms, 4 k-points, cell with vacuum): 2.2 min on 16 vCPUs (Intel Xeon).", "Together these used 23 vCPU-hours.", "These runs were for 3 cuts of its faces together."]}}